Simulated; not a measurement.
{"formula": "C24H32N2O4", "space_group": "P-1", "property": "refractive index and optical absorption", "method": {"name": "r²SCAN+rVV10 by independent particles, moved to HSE06's gap, without excitons, local fields, phonons or spin–orbit coupling", "program": "dft", "known_error": "In our tests on three crystals of molecules or rare-gas atoms the refractive index was 6 to 9% too high, partly because their relaxed cells are denser than the measured ones."}, "notes": ["Local fields, which are strong in a molecule or a molecular ion, would lower the index most along its bonds, and can halve the birefringence, though they hardly changed a carbonate's.", "The onsets rest on HSE06's gap, which is too narrow in such crystals, and leave out excitons, which lower a real edge and so take back much of that error, or reverse it. In our two tests, that gap lay 0.3 and 0.4 eV above the measured edge of absorption.", "Coordinates of k are in the reciprocal axes of the conventional cell.", "The remaining notes are on the crystal's structure and ground state.", "In a crystal of molecules, the gap in r²SCAN+rVV10 was typically 35 to 45% narrower than by G₀W₀ in our tests."], "caution": "Some of these results are doubtful; see the notes after them.", "values": {"refractive_index_at_long_wavelengths": 1.75, "electronic_permittivity": 3.06, "refractive_index_at_589_nm": 1.81, "refractive_index_at_589_nm_by_polarisation": {"at 32° from c": 1.54, "nearly perpendicular to the bc plane": 1.87, "at 33° from b": 1.98}, "birefringence_at_long_wavelengths": 0.373, "birefringence_at_589_nm": 0.442, "abbe_number": 16, "onset_of_direct_absorption_at_1_per_μm_eV": 3.52, "onset_above_band_gap_eV": 0.05, "onset_of_direct_absorption_at_10_per_μm_eV": 3.58, "direct_absorption_at_589_nm_per_μm": 0, "efficiency_of_an_ideal_solar_cell_0.5_μm_thick_by_direct_absorption_percent": 1.1}, "structure": {"cell": {"a": 6.834, "b": 6.809, "c": 11.544, "alpha": 90.24, "beta": 99.54, "gamma": 103.19}, "sites": [["C", "2i", 0.032, 0.2842, 0.4298], ["C", "2i", 0.0943, 0.7884, 0.9289], ["C", "2i", 0.1052, 0.9813, 0.9987], ["C", "2i", 0.1964, 0.0135, 0.6628], ["C", "2i", 0.218, 0.1958, 0.7274], ["C", "2i", 0.2584, 0.3737, 0.4482], ["C", "2i", 0.3027, 0.7502, 0.9224], ["C", "2i", 0.3689, 0.9551, 0.6405], ["C", "2i", 0.4147, 0.3162, 0.7688], ["C", "2i", 0.4367, 0.5042, 0.8339], ["C", "2i", 0.4133, 0.7476, 0.2542], ["C", "2i", 0.4355, 0.9256, 0.3177], ["H", "2i", 0.0059, 0.6597, 0.9693], ["H", "2i", 0.0121, 0.7942, 0.8393], ["H", "2i", 0.0254, 0.7331, 0.4867], ["H", "2i", 0.0524, 0.6224, 0.6265], ["H", "2i", 0.1036, 0.3837, 0.7962], ["H", "2i", 0.1832, 0.9734, 0.089], ["H", "2i", 0.197, 0.1101, 0.9601], ["H", "2i", 0.2929, 0.5261, 0.4877], ["H", "2i", 0.2626, 0.6547, 0.2214], ["H", "2i", 0.3131, 0.3839, 0.3643], ["H", "2i", 0.3413, 0.2824, 0.5058], ["H", "2i", 0.3019, 0.9728, 0.3354], ["H", "2i", 0.3532, 0.8168, 0.5896], ["H", "2i", 0.3871, 0.7445, 1.0114], ["H", "2i", 0.3933, 0.8745, 0.8799], ["H", "2i", 0.4078, 0.4034, 0.1379], ["O", "2i", 0.001, 0.9102, 0.6275], ["O", "2i", 0.0503, 0.2501, 0.747], ["N", "2i", 0.28, 0.5604, 0.8575]], "relaxed_in": "r²SCAN+rVV10", "starting_structure": "a measured one from the Crystallography Open Database"}, "ground_state": {"method": "r²SCAN+rVV10", "program": "dft", "energy_above_hull_meV_per_atom": 160, "magnetic_order": "none"}, "notes_on_the_results": {"notes": ["Every transition is moved up by 0.83 eV, which makes the least direct gap 3.52 eV, as in HSE06. The band gap in HSE06 is 3.48 eV, and without phonons nothing is absorbed between the two.", "The transition across r²SCAN+rVV10's least direct gap, at a point near k = (0.46, −0.32, 0.13), is weak: its Kane energy 2|p|²/m is 0.06 eV, as a mean over polarisations. The first transition at that point whose mean Kane energy is 1 eV or more lies 0.85 eV higher. But absorption is strong just above that gap, so the transition across the least direct gap doesn't describe the edge.", "Some polarisation reaches 1 per μm at 3.52 eV, but from 3.98 to 4.23 eV none does, and only at 5.91 eV do they all. The first polarisation lies nearly perpendicular to the bc plane and the last at 27° from c, 85° apart. In between, the strongest absorption falls back to 0.00 per μm, at 4.13 eV.", "Up to 11 eV, the mean ε₂, smoothed by 0.1 eV, has peaks of 1.7 at 3.7 eV, 3.3 at 4.4 eV, 2.6 at 5.4 eV and 3.3 at 6.1 eV.", "A weaker band lies below the main absorption, and the onset at 1 per μm may be either's.", "The remaining notes are on the crystal's structure and ground state.", "Its volume ends 6% smaller than in the measured structure from which it began. The calculation leaves out thermal and zero-point expansion."]}, "run_times": {"this_property": ["HSE06 single point with band energies (62 atoms, 24 k-points, bands at 5 k-points): 48 s on 32 vCPUs (Intel Xeon).", "r²SCAN+rVV10 single point with independent-particle optics (62 atoms, 40 k-points, 20-point k-mesh for the optics, 216 bands, k·p interpolation between the k-points): 46 s on 16 vCPUs (Intel Xeon).", "r²SCAN+rVV10 single point with independent-particle optics (62 atoms, 40 k-points, 1 k-point for the optics, 83 empty bands): 61 s on 16 vCPUs (Intel Xeon).", "Together these used 54 vCPU-minutes."]}}